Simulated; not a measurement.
{"formula": "Ac4Cu3GaO12", "space_group": "Im-3m", "property": "orbital make-up of the electronic states", "method": {"name": "r²SCAN, with Löwdin's projections of the states", "program": "our DFT code", "known_error": "In our tests on 61 crystals, our DFT code and VASP agreed within 0.05 eV on a centre and 1 point on a share nine times in ten, but another choice of orbitals often changes a share by 10 to 60% of itself, and typically moves a centre by 0.1 eV, or by 0.3 for an early metal's d and 0.7 for a metal's p."}, "notes": ["Our DFT code projects the states on free atoms' orbitals, made orthogonal by Löwdin's method, and our own script averages over energy, so counts and shares are approximate.", "A shell's centre is the mean energy of the middle 80% of its filled states, over all its element's atoms, and its marks are the means around their 10% and 90% points. Its count includes its share of the bonds, so a formally empty shell has one too.", "What a shell has below the lowest energy that is counted, as in the 2s bands of N, O and F, is left out, so its count can be short.", "Energies are from the Fermi level, and states are counted down to −12 eV, or −17 for Ga 4s. A shell may have gaps between its marks, so its centre is a mean and needn't be a level. Weight in a distant band can pull a mark far out, and the centre too.", "Densities of states are of both spins, and are converged to about 5%, except beside narrow peaks and in dips. Those at the Fermi level are averaged over about 0.1 eV, so beside a steep edge they take in its tail.", "The rest of the states lies in shells that aren't named, such as most elements' outer s, or in no orbital, as between the atoms. Most metals' empty p shells aren't projected on, so their neighbours' counts and shares take in part of that weight.", "The d shell of Ac is wide enough to take in part of the neighbours' states, so its weight in the filled states and at the Fermi level can be too high.", "The f shell of Ac is empty in the free atom, so its count is mixed in from other states, and its weight in the filled states and at the Fermi level depends much on the projection.", "The values leave out spin–orbit coupling.", "The remaining notes are on the crystal's structure and ground state.", "Without a U, r²SCAN can turn an insulating oxide or halide with moments into a metal.", "r²SCAN can give a metal moments that are too large, or that the real one lacks, and can choose the wrong order."], "values": {"filled_shells": {"Cu 3d": {"electrons_per_atom": 8.9, "centre_eV": -3.61, "lower_mark_eV": -5.5, "upper_mark_eV": -1.4}, "Ga 4s": {"electrons_per_atom": 0.4, "centre_eV": -6.55, "lower_mark_eV": -7.5, "upper_mark_eV": -2.2}, "Ga 4p": {"electrons_per_atom": 0.6, "centre_eV": -4.47, "lower_mark_eV": -6.0, "upper_mark_eV": -1.7}, "Ac 6d": {"electrons_per_atom": 1.0, "centre_eV": -2.95, "lower_mark_eV": -5.2, "upper_mark_eV": -1.4}, "Ac 5f": {"electrons_per_atom": 0.4, "centre_eV": -2.69, "lower_mark_eV": -5.9, "upper_mark_eV": -1.1}, "O 2p": {"electrons_per_atom": 4.8, "centre_eV": -2.57, "lower_mark_eV": -5.3, "upper_mark_eV": -0.9}}, "states_at_the_fermi_level_per_eV_per_atom": 0.091, "mean_states_per_eV_per_atom_in_ranges_from_the_fermi_level": {"−1.5 to 0 eV": 0.68, "−0.3 to 0 eV": 0.23, "0 to 0.3 eV": 0.035, "0 to 1.5 eV": 0.15}, "shares_at_the_fermi_level_percent": {"O 2p": 66, "Cu 3d": 28, "Ga 4s": 1, "the rest": 4}, "states_at_the_fermi_level_per_eV_per_atom_of_its_element": {"Cu 3d": 0.17, "Ga 4s": 0.013, "Ga 4p": 0.003, "Ac 6d": 0.001, "Ac 5f": 0.002, "O 2p": 0.1}}, "structure": {"cell": {"a": 7.849}, "sites": [["Cu", "6b", 0, 0.5, 0.5], ["Ga", "2a", 0, 0, 0], ["Ac", "8c", 0.25, 0.25, 0.25], ["O", "12d", 0.25, 0, 0.5], ["O", "12e", 0.2499, 0, 0]], "relaxed_in": "r²SCAN", "starting_structure": "a calculated one from the Alexandria database"}, "ground_state": {"method": "r²SCAN", "program": "our DFT code", "energy_above_hull_meV_per_atom": 20, "magnetic_order": "antiferromagnetic"}, "notes_on_the_results": {"notes": ["Within 1.5 eV of the Fermi level the density of states, per eV and atom and averaged over about 0.1 eV, is highest (1.55) at the lower end of that range. Within 1.5 eV of the Fermi level it is lowest (0.031) at +0.20 eV."]}, "run_times": {"this_property": ["Our DFT code, r²SCAN single point with density of states (40 atoms, 5×5×5 k-mesh, 9×9×9 k-mesh for the density of states, spin-polarised): 98 s on 16 vCPUs (Intel Xeon)."]}}